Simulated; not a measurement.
{"formula": "Cu2VO3(PO4)", "space_group": "Cm", "property": "band gap", "method": {"name": "HSE06, without phonons or spin–orbit coupling", "program": "dft", "known_error": "In our tests on nine magnetic oxides of copper, HSE06's gap was always wider than the measured one, by 1.4 eV on average."}, "notes": ["Whether the gap is direct is judged in the zone of the magnetic cell, which is twice as large as the crystal's primitive cell and folds its bands.", "Excitations within a partly filled d shell can absorb light far below this gap.", "The remaining notes are on the crystal's structure and ground state.", "r²SCAN can choose the wrong magnetic order, or give one to a crystal that really has none."], "caution": "The crystal's structure or ground state is in some doubt; see the notes after the results.", "values": {"band_gap_eV": 3.6, "gap_type": "indirect", "least_direct_gap_eV": 3.64, "sizes_of_the_largest_moments_within_atomic_spheres_μB": {"Cu": 0.77}}, "structure": {"cell": {"a": 7.282, "b": 8.116, "c": 4.823, "beta": 112.05}, "sites": [["Cu", "4b", 0, 0.1851, 0], ["V", "2a", 0.3064, 0, 0.5978], ["P", "2a", 0.7028, 0, 0.4132], ["O", "2a", 0.1126, 0, 0.2523], ["O", "2a", 0.5268, 0, 0.5238], ["O", "2a", 0.8929, 0, 0.7058], ["O", "4b", 0.196, 0.3436, 0.2366], ["O", "4b", 0.2968, 0.1659, 0.7964]], "relaxed_in": "r²SCAN", "starting_structure": "a calculated one from the Open Quantum Materials Database"}, "ground_state": {"method": "r²SCAN", "program": "dft", "energy_above_hull_meV_per_atom": 8, "band_gap_eV": 1.41, "magnetic_order": "antiferromagnetic"}, "notes_on_the_results": {"notes": ["The remaining notes are on the crystal's structure and ground state.", "The crystal's relaxation moved far from the starting structure."]}, "run_times": {"this_property": ["HSE06 single point with band energies (22 atoms, 36 k-points, bands at 9 k-points, spin-polarised): 2.6 min on 16 vCPUs (AMD EPYC)."]}}